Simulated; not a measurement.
{"formula": "Zn3(OH)2F4", "space_group": "Pnnm", "property": "electric field gradients and quadrupole couplings", "method": {"name": "r²SCAN", "program": "dft", "known_error": "In our tests on 74 crystals, 83 quadrupole couplings of various elements lay typically 10% from the measured ones, and within 25% four times in five, though small ones can be far off."}, "notes": ["The gradients are for atoms at rest. Vzz is the tensor's principal value of largest size. A coupling is the size of eQVzz/h, for the isotope's tabulated quadrupole moment Q (Stone, IAEA, INDC(NDS)-0833, 2021). A site's number counts its element's sites in the structure's order.", "Our tests had no ²H. Where water or a CH₃, NH₃ or NH₄ group turns, a measured coupling is an average, and can be far smaller.", "The remaining notes are on the crystal's structure and ground state.", "The gap in r²SCAN is typically 20 to 30% too narrow, by our tests."], "caution": "Some of these results are doubtful; see the notes after them.", "structure": {"cell": {"a": 4.63, "b": 5.325, "c": 8.856}, "sites": [["Zn", "2a", 0, 0, 0], ["Zn", "4f", 0, 0.5, 0.1777], ["O", "4g", 0.2049, 0.3238, 0], ["H", "4g", 0.4118, 0.2987, 0], ["F", "8h", 0.2376, 0.3246, 0.3363]], "relaxed_in": "r²SCAN", "starting_structure": "a guess, made by putting other elements into another crystal's structure, and relaxing or resizing it with learned potentials"}, "values": {"sites": {"Zn1": {"Vzz_1e21_V_per_m2": -8.78, "asymmetry": 0.04, "Vzz_axis": "towards a neighbouring O", "isotope": "67Zn", "quadrupole_coupling_size_MHz": 25.9, "highest_NQR_line_MHz": 7.77}, "Zn2": {"Vzz_1e21_V_per_m2": 4.52, "asymmetry": 0.02, "Vzz_axis": "at 84° to its shortest bond (to F)", "isotope": "67Zn", "quadrupole_coupling_size_MHz": 13.3, "highest_NQR_line_MHz": 4.0}, "O": {"Vzz_1e21_V_per_m2": 10.4, "asymmetry": 0.14, "isotope": "17O", "quadrupole_coupling_size_MHz": 6.46, "highest_NQR_line_MHz": 1.93}, "H": {"Vzz_1e21_V_per_m2": 4.15, "asymmetry": 0.03, "isotope": "2H", "quadrupole_coupling_size_MHz": 0.287, "highest_NQR_line_MHz": 0.217}, "F": {"Vzz_1e21_V_per_m2": -5.96, "asymmetry": 0.85}}}, "ground_state": {"method": "r²SCAN", "program": "dft", "energy_above_hull_meV_per_atom": 4, "magnetic_order": "none"}, "notes_on_the_results": {"notes": ["Where the asymmetry is near 1, Vzz's sign and axis say little.", "The remaining notes are on the crystal's structure and ground state.", "The crystal's relaxation began in space group P2_1/c with 22 atoms in the primitive cell, and ended within 0.03 Å of the higher symmetry of space group Pnnm."]}, "run_times": {"this_property": ["r²SCAN single point with electric field gradients (22 atoms, 168 k-points): 9 s on 16 vCPUs (Intel Xeon)."]}}